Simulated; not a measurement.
{"formula": "SrGeS3", "space_group": "C2/m", "property": "surface energy and band edges", "of": {"face": "(1 1 -1)", "termination": "S, with S at 0.26 Å and GeS at 0.90 Å beneath it as cut"}, "method": {"name": "r²SCAN+rVV10 on a slab, with HSE06 for the band edges that are marked so", "program": "dft", "known_error": "In our tests on ten faces, ionisation energies were on average 0.4 eV off in HSE06 and 0.8 in r²SCAN, and up to 1.1 and 1.7 too low (MgO), and seven faces' affinities 0.3 and 0.4 eV off on average, and up to 0.9 and 1.2; the surface energy is untested."}, "notes": ["The cut breaks 9.7 Sr–S (3.08 to 3.26 Å) bonds per nm², for the two new faces together.", "The slab is bare and stoichiometric. A learned potential (PET-OMat) chose its cut and starting positions, from which r²SCAN+rVV10 relaxed it, with its middle held. A reconstruction may have been missed.", "The remaining notes are on the crystal's structure and ground state.", "The gap in r²SCAN+rVV10 is typically 20 to 30% too narrow, by our tests."], "values": {"surface_energy_J_per_m2": 0.34, "ionisation_energy_eV": 6.09, "electron_affinity_eV": 3.82, "ionisation_energy_hse06_eV": 6.49, "electron_affinity_hse06_eV": 3.51, "gap_at_face_eV": 2.28, "tensile_surface_stress_averaged_over_directions_N_per_m": 0.7, "outer_atoms_move_out_from_slab_middle_A": {"S": 0.02}}, "structure": {"cell": {"a": 11.668, "b": 9.028, "c": 4.565, "beta": 91.8}, "sites": [["Sr", "4i", 0.2101, 0, 0.7528], ["Ge", "4g", 0, 0.3251, 0], ["S", "4i", 0.398, 0, 0.2403], ["S", "8j", 0.1315, 0.2057, 0.2456]], "relaxed_in": "r²SCAN+rVV10", "starting_structure": "a calculated one from the Alexandria database", "slab": {"atoms": 50, "thickness_A": 19.4, "surface_cell": {"a": 7.38, "b": 8.58, "gamma": 78.3}}}, "ground_state": {"method": "r²SCAN+rVV10", "program": "dft", "energy_above_hull_meV_per_atom": 37, "magnetic_order": "none"}, "run_times": {"this_property": ["The learned potential PET-OMat, first guess at the structure, which DFT may not use (10 atoms): 9 s on 4 vCPUs (AMD EPYC).", "The learned potential PET-OMat, screening and relaxations of candidate slabs, 3 runs (at most 128 atoms): from 63 s (1 face) to 4.4 min (13 faces) on 16 vCPUs, summing to 6.5 min.", "r²SCAN+rVV10 relaxation in a fixed cell, 6 runs (cell with vacuum): from 17 s (30 atoms, 9 k-points, 5 steps) to 28 s (50 atoms, 6 k-points, 6 steps) on 16 vCPUs (AMD EPYC), summing to 2.2 min.", "r²SCAN+rVV10 single point, 7 runs (cell with vacuum): from 8 s (30 atoms, 4 k-points) to 20 s (50 atoms, 9 k-points) on 16 vCPUs (AMD EPYC), summing to 98 s.", "r²SCAN+rVV10 single point, 5 runs: from 8 s (10 atoms, 54 k-points) to 33 s (30 atoms, 6 k-points, cell with vacuum) on 4 vCPUs, summing to 81 s.", "r²SCAN+rVV10 single point with band energies, 3 runs (cell with vacuum): from 30 s (50 atoms, 9 k-points, bands at 13 k-points) to 38 s (50 atoms, 9 k-points, bands at 20 k-points) on 16 vCPUs (AMD EPYC), summing to 1.7 min.", "r²SCAN+rVV10 single point with band energies, 2 runs (10 atoms, bands at 1 k-point): 6 s (36 k-points) and 12 s (45 k-points) on 4 vCPUs (AMD EPYC).", "HSE06 single point with band energies (10 atoms, 45 k-points, bands at 6 k-points): 17 s on 16 vCPUs (Intel Xeon).", "HSE06 single point, 3 runs (30 atoms, cell with vacuum): from 25 s to 37 s (both of those: 4 k-points) on 16 vCPUs (AMD EPYC), summing to 98 s.", "Together these used 3.8 vCPU-hours.", "These runs were for 3 cuts of its faces together."]}}